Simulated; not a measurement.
{"formula": "Mg5MnPt6", "space_group": "Immm", "property": "magnetic moments under pressure", "method": {"name": "r²SCAN, from cells of slightly less and more volume with the shape and atoms relaxed, at 0 K", "program": "dft", "known_error": "In our tests of r²SCAN on three strongly magnetic metals, the net moment's fall with pressure was within 12% of the measured one in two of them, but three times too small in YFe₂, and in 29 crystals whose d ln m/d ln V was 1 or more, another meta-GGA found no magnetic order in half, and typically differed by a factor of two in the rest."}, "notes": ["The values leave out spin–orbit coupling.", "The remaining notes are on the crystal's structure and ground state.", "r²SCAN can give a metal moments that are too large, or that the real one lacks, and can choose the wrong order."], "structure": {"cell": {"a": 4.191, "b": 7.009, "c": 12.556}, "sites": [["Mg", "2a", 0, 0, 0], ["Mg", "4i", 0, 0, 0.3336], ["Mg", "4j", 0.5, 0, 0.1662], ["Mn", "2d", 0.5, 0, 0.5], ["Pt", "4h", 0, 0.2469, 0.5], ["Pt", "8l", 0, 0.2517, 0.1658]], "relaxed_in": "r²SCAN", "starting_structure": "a calculated one from the Alexandria database"}, "values": {"log_moment_slope_with_log_volume": 0.23, "hydrostatic_bulk_modulus_GPa": 142}, "ground_state": {"method": "r²SCAN", "program": "dft", "energy_above_hull_meV_per_atom": 12, "magnetic_order": "antiferromagnetic"}, "notes_on_the_results": {"notes": ["With 2% less and more volume (steps of 0.02 in ln V), and the shape and atoms relaxed, in the same magnetic order, the pressure changes by +2.98 and −2.71 GPa, which is a bulk modulus of 142 GPa. Each 1% of volume changes a by 0.28%, b by 0.42% and c by 0.30%.", "The integral of the spin density's size, which is 0.43 μB per atom, changes by −0.46% when squeezed and by +0.44% when stretched, so d ln m/d ln V is 0.23."]}, "run_times": {"this_property": ["r²SCAN relaxation in a fixed cell, 9 runs (24 atoms, 240 k-points, spin-polarised): from 32 s (1 step) to 2.0 min (3 steps) on 16 vCPUs, summing to 10 min."]}}